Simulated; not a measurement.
{"formula": "Pb6(BAs4O16)(AsO4)", "space_group": "P-4", "property": "orbital make-up of the electronic states", "method": {"name": "r²SCAN, with Löwdin's projections of the states", "program": "our DFT code", "known_error": "In our tests on 61 crystals, our DFT code and VASP agreed within 0.05 eV on a centre and 1 point on a share nine times in ten, but another choice of orbitals often changes a share by 10 to 60% of itself, and typically moves a centre by 0.1 eV, or by 0.3 for an early metal's d and 0.7 for a metal's p."}, "notes": ["Our DFT code projects the states on free atoms' orbitals, made orthogonal by Löwdin's method, and our own script averages over energy, so counts and shares are approximate.", "A shell's centre is the mean energy of the middle 80% of its filled states, over all its element's atoms, and its marks are the means around their 10% and 90% points. Its count includes its share of the bonds, so a formally empty shell has one too.", "What a shell has below the lowest energy that is counted, as in the 2s bands of N, O and F, is left out, so its count can be short.", "Energies are from the valence-band top, and states are counted down to −12 eV, or −17 for Pb 6s and As 4s. A shell may have gaps between its marks, so its centre is a mean and needn't be a level. Weight in a distant band can pull a mark far out, and the centre too.", "The shares of the highest filled and the lowest empty state are means over any states that are degenerate with them. Those within 0.3 eV can differ, since a flatter band nearby can outweigh that state.", "The rest of the states lies in shells that aren't named, such as most elements' outer s, or in no orbital, as between the atoms.", "These states are calculated without spin–orbit coupling, which would split Pb 6p.", "The remaining notes are on the crystal's structure and ground state.", "The gap in r²SCAN is typically 20 to 30% too narrow, by our tests.", "With spin–orbit coupling a gap in r²SCAN is usually too narrow, so it needn't be nearer the real one than the gap without."], "caution": "The crystal's structure or ground state is in some doubt; see the notes after the results.", "structure": {"cell": {"a": 7.226, "c": 9.739}, "sites": [["Pb", "2g", 0, 0.5, 0.5313], ["Pb", "4h", 0.3353, 0.277, 0.8242], ["B", "1a", 0, 0, 0], ["As", "1d", 0.5, 0.5, 0.5], ["As", "4h", 0.226, 0.1975, 0.1979], ["O", "4h", 0.1397, 0.3572, 0.303], ["O", "4h", -0.005, 0.7186, 0.7276], ["O", "4h", 0.0457, 0.1647, 0.0811], ["O", "4h", 0.4187, 0.6735, 0.3999], ["O", "4h", 0.3998, 0.2931, 0.1051]], "relaxed_in": "r²SCAN", "starting_structure": "a calculated one from the Materials Project"}, "values": {"filled_shells": {"Pb 6s": {"electrons_per_atom": 1.9, "centre_eV": -5.08, "lower_mark_eV": -7.4, "upper_mark_eV": -0.4}, "Pb 6p": {"electrons_per_atom": 0.8, "centre_eV": -3.18, "lower_mark_eV": -5.9, "upper_mark_eV": -1.3}, "B 2p": {"electrons_per_atom": 1.0, "centre_eV": -6.67, "lower_mark_eV": -9.2, "upper_mark_eV": -3.5}, "As 4s": {"electrons_per_atom": 0.5, "centre_eV": -8.64, "lower_mark_eV": -9.8, "upper_mark_eV": -5.8}, "As 4p": {"electrons_per_atom": 1.2, "centre_eV": -4.85, "lower_mark_eV": -7.0, "upper_mark_eV": -2.8}, "O 2p": {"electrons_per_atom": 4.9, "centre_eV": -2.7, "lower_mark_eV": -6.6, "upper_mark_eV": -0.8}}, "shares_within_0.3_eV_of_the_valence_band_top_percent": {"O 2p": 71, "Pb 6s": 23, "Pb 6p": 3, "As 4p": 1, "the rest": 2}, "shares_within_0.3_eV_of_the_conduction_band_bottom_percent": {"Pb 6p": 71, "O 2p": 11, "As 4s": 4, "As 4p": 2, "the rest": 11}, "shares_of_the_highest_filled_state_percent": {"O 2p": 72, "Pb 6s": 23, "Pb 6p": 2, "As 4p": 1, "the rest": 2}, "shares_of_the_lowest_empty_state_percent": {"Pb 6p": 71, "O 2p": 10, "As 4s": 4, "As 4p": 2, "the rest": 13}}, "ground_state": {"method": "r²SCAN", "program": "our DFT code", "energy_above_hull_meV_per_atom": 0, "magnetic_order": "none"}, "notes_on_the_results": {"notes": ["The remaining notes are on the crystal's structure and ground state.", "The crystal's relaxation moved far from the starting structure.", "The ground state's band edges weren't searched for again with spin–orbit coupling, so its gap with that may be too wide."]}, "run_times": {"this_property": ["Our DFT code, r²SCAN single point with density of states (32 atoms, 48 k-points, 384-point k-mesh for the density of states): 1.8 min on 16 vCPUs (AMD EPYC)."]}}